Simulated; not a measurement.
{"formula": "Cs3Au2O4", "space_group": "C2", "property": "electric field gradients and quadrupole couplings", "method": {"name": "r²SCAN", "program": "dft", "known_error": "These runs use's own PAW data, which differ from the ground state's."}, "notes": ["The gradients are for atoms at rest. Vzz is the tensor's principal value of largest size. A coupling is the size of eQVzz/h, for the isotope's tabulated quadrupole moment Q (Stone, IAEA, INDC(NDS)-0833, 2021). A site's number counts its element's sites in the structure's order.", "Spin–orbit coupling is left out, which can move the gradients at and beside Au. In our tests it moved some heavy elements' by next to nothing, and Bi's in Bi₂Se₃ by over half.", "The remaining notes are on the crystal's structure and ground state.", "In our tests on compounds of Rh, Ir, Pd, Pt or Au with oxygen or a halogen, the gap in r²SCAN was typically 30 to 50% narrower than HSE06's, which may itself be too wide."], "caution": "Some of these results are doubtful; see the notes after them.", "structure": {"cell": {"a": 6.698, "b": 10.364, "c": 12.478, "beta": 95.93}, "sites": [["Cs", "2a", 0, 0, 0], ["Cs", "2b", 0, 0.3936, 0.5], ["Cs", "4c", 0.0531, 0.0336, 0.6697], ["Cs", "4c", 0.0666, 0.3434, 0.8223], ["Au", "2a", 0, 0.6296, 0], ["Au", "2b", 0, 0.75, 0.5], ["Au", "4c", 0.0618, 0.6826, 0.737], ["O", "4c", 0.121, 0.6254, 0.1547], ["O", "4c", 0.1667, 0.7537, 0.3735], ["O", "4c", 0.2048, 0.1133, 0.1754], ["O", "4c", 0.2278, 0.7461, 0.6191]], "relaxed_in": "r²SCAN", "starting_structure": "a guess, made by putting other elements into another crystal's structure, and relaxing or resizing it with learned potentials"}, "values": {"sites": {"Cs1": {"Vzz_1e21_V_per_m2": -14.5, "asymmetry": 0.28, "isotope": "133Cs", "quadrupole_coupling_size_MHz": 1.2, "highest_NQR_line_MHz": 0.256}, "Cs2": {"Vzz_1e21_V_per_m2": -4.09, "asymmetry": 0.86, "isotope": "133Cs", "quadrupole_coupling_size_MHz": 0.339, "highest_NQR_line_MHz": 0.067}, "Cs3": {"Vzz_1e21_V_per_m2": 11.1, "asymmetry": 0.34, "isotope": "133Cs", "quadrupole_coupling_size_MHz": 0.918, "highest_NQR_line_MHz": 0.194}, "Cs4": {"Vzz_1e21_V_per_m2": 16.6, "asymmetry": 0.97, "isotope": "133Cs", "quadrupole_coupling_size_MHz": 1.38, "highest_NQR_line_MHz": 0.265}, "Au1": {"Vzz_1e21_V_per_m2": -45.3, "asymmetry": 0.22, "Vzz_axis": "towards a neighbouring O", "isotope": "197Au", "quadrupole_coupling_size_MHz": 599, "highest_NQR_line_MHz": 302}, "Au2": {"Vzz_1e21_V_per_m2": 19.6, "asymmetry": 0.69, "Vzz_axis": "along b", "isotope": "197Au", "quadrupole_coupling_size_MHz": 260, "highest_NQR_line_MHz": 140}, "Au3": {"Vzz_1e21_V_per_m2": 19.9, "asymmetry": 0.53, "Vzz_axis": "at 86° to its shortest bond (to O)", "isotope": "197Au", "quadrupole_coupling_size_MHz": 263, "highest_NQR_line_MHz": 138}, "O1": {"Vzz_1e21_V_per_m2": -12.9, "asymmetry": 0.95, "isotope": "17O", "quadrupole_coupling_size_MHz": 7.96, "highest_NQR_line_MHz": 2.12}, "O2": {"Vzz_1e21_V_per_m2": -12.9, "asymmetry": 0.6, "isotope": "17O", "quadrupole_coupling_size_MHz": 7.96, "highest_NQR_line_MHz": 2.25}, "O3": {"Vzz_1e21_V_per_m2": 17.4, "asymmetry": 0.19, "isotope": "17O", "quadrupole_coupling_size_MHz": 10.8, "highest_NQR_line_MHz": 3.21}, "O4": {"Vzz_1e21_V_per_m2": -13.3, "asymmetry": 0.47, "isotope": "17O", "quadrupole_coupling_size_MHz": 8.2, "highest_NQR_line_MHz": 2.37}}}, "ground_state": {"method": "r²SCAN", "program": "dft", "energy_above_hull_meV_per_atom": 0, "magnetic_order": "none"}, "notes_on_the_results": {"notes": ["By Löwdin's projections in the DFT code, Au1's d orbitals hold 9.45 electrons, and dxy + dx²−y² − (dxz + dyz)/2 − dz² is +0.42, with z along the axis of Vzz; Au2's d orbitals hold 9.02 electrons, and dxy + dx²−y² − (dxz + dyz)/2 − dz² is −0.62, with z along the axis of Vzz; Au3's d orbitals hold 9.01 electrons, and dxy + dx²−y² − (dxz + dyz)/2 − dz² is −0.60, with z along the axis of Vzz. These counts move charge from anions to cations, so they compare only between sites with like neighbours, and to about 0.03 electron. A positive imbalance makes Vzz more positive, but uneven p orbitals, which aren't counted, often outweigh it.", "The gradient at Au1, Au2 and Au3 is less sure than the known error says. Those of linear gold(I) were 11 to 38% too small, and those of square-planar gold(III) up to 1.9 mm/s off, most of all where the measured one is near zero.", "Where the asymmetry is near 1, Vzz's sign and axis say little."]}, "run_times": {"this_property": ["r²SCAN single point with electric field gradients (18 atoms, 108 k-points): 67 s on 4 vCPUs (Intel Xeon).", "r²SCAN single point (18 atoms, 108 k-points): 34 s on 16 vCPUs (Intel Xeon).", "Together these used 14 vCPU-minutes."]}}